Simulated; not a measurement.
{"formula": "ZrHSeI", "space_group": "R3m", "property": "effective masses", "method": {"name": "r²SCAN+rVV10 without spin–orbit coupling or phonons, as the bare bands' conductivity masses, averaged over each edge's carriers at 300 K", "program": "The DFT code and BoltzTraP2 26.3.1", "known_error": "In our tests against HSE06 with spin–orbit coupling, r²SCAN's mean masses were 8% off for the electrons of 12 semiconductors and 13% off for the holes of nine, which were mostly too light."}, "notes": ["A carrier's mass is the harmonic mean over directions.", "The distance to the next band is the least at one k-point, among the states within 0.1 eV of the edge.", "Spin–orbit coupling on its heavy atoms can change the masses markedly.", "Coordinates of k are in the reciprocal axes of the conventional cell.", "The remaining notes are on the crystal's structure and ground state.", "The gap in r²SCAN+rVV10 is typically 20 to 30% too narrow, by our tests."], "values": {"electron_mass_mₑ": 0.88, "electron_masses_by_direction_mₑ": {"in the ab plane": 1.6, "along c": 0.47}, "electron_density_of_states_mass_mₑ": 4.1, "effective_density_of_conduction_states_at_300_K_per_cm3": 2.1e+20, "conduction_bottom_at": "near k = (0.16, 0.16, 0)", "distance_to_the_next_conduction_band_eV": 0.47, "hole_mass_mₑ": 0.95, "hole_masses_by_direction_mₑ": {"in the ab plane": 0.77, "along c": 1.8}, "hole_density_of_states_mass_mₑ": 3.1, "effective_density_of_valence_states_at_300_K_per_cm3": 1.4e+20, "valence_top_at": "near k = (0.07, 0.02, 1.5)", "distance_to_the_next_valence_band_eV": 0.75}, "structure": {"cell": {"a": 3.689, "c": 21.214}, "sites": [["Zr", "3a", 0, 0, 0], ["H", "3a", 0, 0, 0.3394], ["Se", "3a", 0, 0, 0.5874], ["I", "3a", 0, 0, 0.7667]], "relaxed_in": "r²SCAN+rVV10", "starting_structure": "a calculated one from the Alexandria database"}, "ground_state": {"method": "r²SCAN+rVV10", "program": "dft", "energy_above_hull_meV_per_atom": 0, "magnetic_order": "none"}, "run_times": {"this_property": ["r²SCAN+rVV10 single point with band energies, 7 runs (4 atoms, 108 k-points): from 4 s (bands at 80 k-points) to 16 s (bands at 320 k-points) on 4 vCPUs (AMD EPYC), summing to 69 s.", "BoltzTraP2, band interpolation and Boltzmann transport (4 atoms, 3 bands, 666 irreducible k-points): 36 s on 4 vCPUs (AMD EPYC).", "Together these used 7.0 vCPU-minutes."]}}